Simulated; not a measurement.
{"material": "amorphous Al₇₂Ta₂₈ oxide", "nominal_atomic_percent": {"Al": 25.9, "O": 64.03, "Ta": 10.07}, "how_its_cells_were_made": "The learned potential PET-MAD-S 1.6 cooled 6 melts of about 100 atoms (starting temperature 3800 to 4300 K) at 83 to 95 K/ps, with its pressure corrected to DFT's, to 45% of their starting temperature, and then to 300 K in a few ps. VASP, in r²SCAN+rVV10 without spin, then relaxed each glass's atoms and volume at 0 K. Springs kept the hot anions from pairing. So fast a quench leaves more disorder than a real glass has, and the composition may really crystallise or unmix.", "cell": "Number 1 of 6. One cell's values scatter about the glass's.", "atoms_in_the_cell": {"Al": 26, "O": 64, "Ta": 10}, "structure": {"method": "A learned potential's quench, last relaxed in r²SCAN+rVV10 by our DFT code.", "cubic_cell_side_angstrom": 10.485, "positions_angstrom": {"Al": [[3.36, 2.75, 6.13], [6.15, 6.63, 3.57], [7.54, 1.65, 1.2], [5.99, 3.88, 5.66], [9.2, 9.6, 1.95], [0.08, 0.85, 0.15], [5.87, 7.0, 8.79], [2.92, 5.69, 5.2], [0.5, 3.68, 5.24], [1.4, 5.26, 9.46], [5.13, 9.57, 10.26], [2.79, 7.56, 8.92], [2.47, 2.21, 9.26], [5.62, 4.55, 0.24], [8.99, 4.8, 10.32], [3.9, 1.22, 1.46], [7.52, 6.49, 6.45], [3.63, 0.11, 7.81], [5.44, 0.86, 5.07], [6.13, 9.76, 2.6], [3.85, 4.79, 8.16], [4.44, 4.04, 2.99], [8.24, 10.12, 9.33], [2.78, 5.84, 1.76], [0.79, 9.72, 8.4], [8.96, 7.7, 4.11]], "O": [[3.28, 5.24, 3.58], [10.0, 3.69, 6.66], [0.92, 1.85, 2.83], [4.86, 2.52, 5.21], [5.02, 4.0, 9.16], [2.54, 7.33, 5.67], [5.09, 10.04, 3.95], [6.3, 8.33, 9.94], [7.17, 5.74, 2.23], [1.61, 4.5, 1.89], [3.68, 2.05, 7.73], [9.33, 1.75, 0.99], [7.28, 2.69, 2.7], [2.74, 10.39, 1.7], [9.96, 0.13, 9.17], [6.18, 8.01, 2.32], [3.87, 4.54, 6.36], [1.28, 2.1, 0.17], [8.96, 6.53, 10.44], [4.43, 4.99, 1.45], [0.31, 9.82, 1.03], [6.78, 4.92, 6.86], [2.39, 3.96, 8.78], [5.82, 4.73, 4.01], [3.66, 8.63, 10.3], [2.37, 6.28, 0.02], [1.52, 6.41, 8.09], [10.25, 0.77, 5.6], [3.89, 1.92, 10.31], [7.98, 9.56, 7.73], [4.92, 7.41, 4.67], [4.43, 0.02, 6.24], [8.82, 7.9, 2.38], [10.27, 9.88, 3.39], [7.72, 3.49, 5.18], [1.31, 5.18, 5.63], [5.04, 0.15, 8.88], [1.37, 8.55, 9.57], [2.33, 7.54, 2.25], [6.43, 7.49, 7.27], [7.67, 0.1, 2.28], [6.47, 5.98, 10.18], [9.23, 6.45, 6.94], [7.2, 0.94, 9.94], [6.38, 2.94, 0.39], [2.41, 9.84, 4.65], [3.32, 8.82, 7.51], [8.38, 9.0, 5.07], [8.64, 1.58, 7.45], [0.03, 7.2, 4.61], [9.95, 3.81, 3.73], [1.85, 2.47, 5.3], [5.28, 0.06, 1.23], [4.16, 2.4, 2.65], [7.11, 0.85, 5.35], [0.16, 4.34, 10.22], [4.2, 6.46, 8.55], [2.02, 0.52, 8.55], [9.04, 4.26, 1.56], [7.68, 6.49, 4.62], [0.38, 8.81, 6.98], [6.3, 2.51, 7.48], [8.4, 9.12, 0.32], [8.24, 3.99, 9.02]], "Ta": [[5.67, 2.06, 9.16], [8.5, 10.49, 6.2], [7.57, 7.37, 0.82], [7.99, 4.2, 3.34], [0.45, 6.98, 6.42], [2.04, 8.84, 0.97], [8.29, 3.37, 7.25], [0.95, 0.53, 4.2], [3.81, 8.77, 5.44], [0.29, 3.3, 1.67]]}}, "density": {"method": "The volume that VASP's r²SCAN+rVV10 gave after the learned potential's quench.", "known_error": "It was 4% from the measured density (root mean square) in 45 oxide glasses and dense films.", "g_per_cm3": 5.09}, "thermal_conductivity": {"method": "Calculated by the harmonic theory of Allen and Feldman, in r²SCAN+rVV10 without spin, by our plane-wave PAW DFT code. That relaxed the cell's atoms again at its volume, to 0.003 eV/Å, and found its force constants by perturbation theory, at 500 eV and Γ. They were interpolated to 4×4×4 wavevectors, with the long-ranged forces of the Born charges. A mode's diffusivity sums its couplings to the others by the heat flux, and we gave that sum's delta function a Gaussian's standard deviation of 1.4 meV, which is four spacings of the lower half of the modes. The modes have Bose–Einstein statistics, and the structure is frozen at every temperature. Anharmonicity, the long free paths of sound waves, any electrons' heat and a film's interfaces are left out.", "known_error": "It usually reads low, and it failed its check on films. For about 55 bulk oxide glasses at room temperature, it gave a median 0.8 of the measured value, and 0.65 to 1.1 for eight in ten. About a quarter of those were measured as diffusivities, which we multiplied by our own heat capacities. For 19 oxide and nitride films the median was 0.8 too, but that range was 0.5 to 1.6, and it predicted the changes between one laboratory's films no better than assuming none. In–Zn and In–Ga–Zn oxides read 0.45 to 0.75, and no oxide of Hf or Zr could be checked. Other temperatures are nearly unchecked, and the cold values can be much lower still, as Si₃N₄'s was at 100 K.", "at_300_k_w_per_m_k": 1.0, "along_x_y_and_z_at_300_k_w_per_m_k": [0.966, 1.07, 0.972], "by_temperature_w_per_m_k": {"100 K": 0.424, "150 K": 0.638, "200 K": 0.798, "250 K": 0.916, "300 K": 1.0, "400 K": 1.12, "500 K": 1.18, "600 K": 1.23}}, "dielectric_response": {"method": "Perturbation theory in r²SCAN+rVV10 by our DFT code, on a shifted 2×2×2 mesh, with the ions' part from the harmonic modes at Γ. One soft mode can dominate that part in a cell.", "known_error": "These weren't themselves checked against measurements. In 356 oxide cells both constants were a median 2% above those of a method in VASP, whose static constant erred by about 25% against measured oxides. That one was 1.6 to 1.8 times too high for five of nine films with much La or Zr, and only 0.4 to 0.6 of the four highest measured constants, those of Nb₂O₅, SrTa₂O₆, LaLuO₃ and a bismuth borate.", "electronic_dielectric_constant": 3.39, "static_dielectric_constant": 10.5, "mean_born_charges_e": {"Al": 2.95, "O": -2.03, "Ta": 5.33}}, "run_times": ["r²SCAN+rVV10 relaxation, perturbation theory with a field and Allen–Feldman sums in our DFT code (100 atoms): 426 s on 16 vCPUs (AMD EPYC)."]}